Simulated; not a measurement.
{"formula": "Ta2MnPd9", "space_group": "P4/mmm", "property": "relaxed structure and formation energy", "method": {"name": "r²SCAN", "program": "dft", "known_error": "On magnetic metals in our tests, it missed measured formation enthalpies by 0.08 eV per atom and volumes by 2% on average. Its competing phases and elements may have used any of our builds. Put on one zero, their energies agreed within 0.13 meV per atom in nine of ten, but about one magnetic run in fifty ended in another state."}, "notes": ["A learned potential took the relaxation's first steps, and DFT finished it. No distortion of lower symmetry was looked for, except any that an order of spins or orbitals brings, so the crystal may be unstable against one.", "The values with spin–orbit coupling rest on a further run, with no atom moved and the spins started along c. All the others leave it out.", "The hull is built from a list of measured and predicted phases of these elements, in the same method. Most of those were relaxed by a learned potential and then loosely by DFT, which in a few left the potential's cell as it was.", "In our tests the cohesive energies of 22 transition metals missed by 0.4 eV per atom on average, and a compound carries its elements' errors in proportion.", "The states at the Fermi level are averaged over about 0.1 eV.", "A label such as Pd1 counts that element's sites, in the structure's order.", "The formation energy is relative to bcc Ta, antiferromagnetic δ-Mn (lower in r²SCAN than its usual form) and fcc Pd (ferromagnetic in r²SCAN, unlike the real metal; the moments lower that metal by about 10 meV per Pd atom).", "Our list of phases has no other structure of this formula, so none was compared.", "r²SCAN can give a metal moments that are too large, or that the real one lacks, and can choose the wrong order."], "values": {"formation_energy_eV_per_atom": -0.462, "energy_above_hull_meV_per_atom": 21, "cohesive_energy_eV_per_atom": 5.13, "band_gap_eV": 0.0, "states_at_fermi_level_per_eV_per_atom": 0.21, "unenhanced_sommerfeld_coefficient_mJ_per_K2_per_mol_of_atoms": 0.5, "density_g_per_cm3": 12.56, "volume_Å3_per_atom": 15.14, "magnetic_order": "antiferromagnetic", "kind_of_order_is_decided_in_this_method": true, "net_moment_μB_per_formula_unit": 0.0, "formation_energy_with_spin_orbit_eV_per_atom": -0.463, "band_gap_with_spin_orbit_eV": 0.0, "states_at_fermi_level_with_spin_orbit_per_eV_per_atom": 0.23, "dimensions_of_bonding": 3, "is_polar": false, "nearest_neighbours_Å": {"Ta–Pd": 2.68, "Pd–Pd": 2.75, "Mn–Pd": 2.78}, "neighbours": {"Ta": "12 Pd (4 at 2.68, 4 at 2.78 and 4 at 2.84 Å) [cuboctahedron]", "Mn": "12 Pd (4 at 2.78 and 8 at 2.82 Å) [cuboctahedron]", "Pd1": "4 Mn at 2.78 Å and 8 Pd at 2.82 Å [cuboctahedron]", "Pd2": "8 Pd (4 at 2.75 and 4 at 2.78 Å) and 4 Ta at 2.84 Å [cuboctahedron]", "Pd3": "8 Pd (4 at 2.75 and 4 at 2.77 Å) and 4 Ta at 2.78 Å [cuboctahedron]", "Pd4": "2 Ta at 2.68 Å, 8 Pd (2 at 2.77, 4 at 2.78 and 2 at 2.82 Å) and 2 Mn at 2.82 Å [cuboctahedron]"}, "shortest_distances_of_other_pairs_Å": {"Ta–Mn": 3.84, "Ta–Ta": 3.93, "Mn–Mn": 3.93}, "lowest_mixture_of_other_formulas": [{"formula": "TaMnPd6", "space_group": "P4/mmm", "share_of_atoms": 0.667, "formation_energy_eV_per_atom": -0.485, "structure_is_by_analogy": true}, {"formula": "TaPd3", "space_group": "I4/mmm", "share_of_atoms": 0.333, "formation_energy_eV_per_atom": -0.481, "structure_is_from": "the Materials Project"}], "energy_above_that_mixture_meV_per_atom": 21}, "structure": {"cell": {"a": 3.925, "c": 11.79}, "sites": [["Ta", "2g", 0, 0, 0.3254], ["Mn", "1a", 0, 0, 0], ["Pd", "1c", 0.5, 0.5, 0], ["Pd", "2e", 0, 0.5, 0.5], ["Pd", "2h", 0.5, 0.5, 0.3372], ["Pd", "4i", 0, 0.5, 0.1712]], "relaxed_in": "r²SCAN", "before_relaxation": {"source": "a calculated one from the Alexandria database", "space_group": "P4/mmm", "cell": {"a": 3.955, "c": 11.891}, "sites": [["Ta", "2g", 0, 0, 0.3255], ["Mn", "1a", 0, 0, 0], ["Pd", "1c", 0.5, 0.5, 0], ["Pd", "2e", 0, 0.5, 0.5], ["Pd", "2h", 0.5, 0.5, 0.3368], ["Pd", "4i", 0, 0.5, 0.1706]]}}, "run_times": {"relaxation_and_ground_state": ["The learned potential PET-OMat, first guess at the structure, which DFT may not use (12 atoms): 8 s on 4 vCPUs (Intel Xeon).", "r²SCAN single point, 2 runs (12 atoms, spin-polarised): 11 s (50 k-points) and 20 s (256 k-points, light settings) on 4 vCPUs (AMD EPYC).", "r²SCAN single point, 10 runs (spin-polarised): from 13 s (24 atoms, 128 k-points, light settings) to 2.0 min (48 atoms, 128 k-points, light settings) on 16 vCPUs, summing to 5.3 min.", "r²SCAN relaxation (12 atoms, 196 k-points, spin-polarised, 5 steps): 13 s on 16 vCPUs (Intel Xeon).", "r²SCAN single point with band energies (24 atoms, 400 k-points, bands at 113 k-points, spin-polarised): 1.8 min on 16 vCPUs (AMD EPYC).", "r²SCAN single point with density of states (24 atoms, 60 k-points, 480-point k-mesh for the density of states, spin-polarised): 42 s on 16 vCPUs (AMD EPYC).", "r²SCAN+SOC single point with density of states (24 atoms, 60 k-points, 480-point k-mesh for the density of states): 2.8 min on 16 vCPUs (AMD EPYC).", "Together these used 2.9 vCPU-hours."]}}